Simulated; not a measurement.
{"formula": "Na2AuSb", "space_group": "Cmcm", "property": "point defect", "of": {"defect": "Au vacancy"}, "method": {"name": "HSE06 supercell at one k-point, with the atoms held where r²SCAN+rVV10 left them after a search in PBEsol, and corrected for its size", "program": "VASP 6.6.1, with our DFT code for the band gap and the permittivities, and pydefect 0.10.1 for the correction"}, "notes": ["Charges from +1 to −1 were calculated, in a supercell of 48 atoms whose images lie 10.9 Å apart. There, at one mean-value k-point, away from Γ, VASP relaxed seven defect structures with PBEsol, and then, with r²SCAN+rVV10, the best at each charge that the defect held. A relaxation stops, often at its first step in the second functional, once it is predicted to gain under 4 meV more in the first or 8 meV in the second, and that gain is counted. One that runs out of steps may have up to 50 meV left. The size correction (after Kumagai and Oba) uses a static permittivity of 11 to 29 by axis.", "The remaining notes are on the crystal's structure and ground state.", "Without spin–orbit coupling, a narrow gap in r²SCAN+rVV10 of a compound of Sb, Te, Hg or Tl can be too wide as well as too narrow.", "With spin–orbit coupling a gap in r²SCAN+rVV10 is usually too narrow, so it needn't be nearer the real one than the gap without."], "caution": "Some of these results are doubtful; see the notes after them.", "values": {"host_band_gap_eV": 0.67, "stable_charges": [0, -1], "transition_levels": [{"charges": "0/-1", "above_valence_band_eV": null, "below_conduction_band_eV": null}]}, "structure": {"cell": {"a": 9.181, "b": 7.519, "c": 5.82}, "sites": [["Na", "8g", 0.1784, 0.3365, 0.25], ["Au", "4a", 0, 0, 0], ["Sb", "4c", 0, 0.7019, 0.25]], "relaxed_in": "r²SCAN+rVV10", "starting_structure": "a measured one from the Crystallography Open Database"}, "ground_state": {"method": "r²SCAN+rVV10", "program": "our DFT code", "energy_above_hull_meV_per_atom": 0, "magnetic_order": "none"}, "notes_on_the_results": {"notes": ["VASP then ran HSE06 on three of the defect's structures and on the perfect cell, with the atoms held. Those are the states that were stable in r²SCAN or might become so, and the hybrid hasn't tested any other charge. The valence-band top is the perfect cell's highest level, moved by r²SCAN's step from its k-point to the true top, and the gap of 0.7 eV is HSE06's by our DFT code. These values leave out spin–orbit coupling, which narrows the ground state's gap by 0.15 eV.", "A carrier is widely spread in the hybrid. In so small a cell its exchange with itself and the size correction then make its level too deep, so that isn't settled. In our tests such acceptors came out 0.15 to 0.35 eV deeper than measured.", "As the Fermi level rises through the gap, the defect's charge goes from 0 to −1. (0/−1) isn't settled, and came out 0.30 eV above the valence-band top and 0.37 eV below the conduction-band bottom. No positive state was found to be stable in the gap (though the crossing (+1/0) lies only 0.13 eV inside the valence band).", "Counting from the valence-band top, the study from r²SCAN+rVV10's energies, in the same gap, has (0/−1) at 0.17 eV.", "At a charge of −1, its 2 nearest Sb (at first 2.67 Å away) move about 0.1 Å inwards, and its 2 nearest Au (at first 2.91 Å away) move about 0.05 Å inwards. At a charge of 0, with one unpaired electron and 62% of the atoms' spin on two Sb, its 2 nearest Sb (at first 2.67 Å away) move about 0.15 Å inwards, and its 2 nearest Au (at first 2.91 Å away) move by under 0.05 Å on average.", "At a charge of 0 a carrier has a wide orbital, which in so small a cell gains up to 0.11 eV too much by exchange with itself, so it may be bound that much less."], "on_the_method": {"known_error": "This sort of defect wasn't checked systematically, but donors' levels deeper than 0.1 eV were 0.3 eV from measured ones on average, and anion vacancies' 0.5 eV."}}, "run_times": {"this_property": ["Our DFT code, r²SCAN single point, 2 runs (8 atoms): 9 s (48 k-points) and 17 s (192 k-points) on 4 vCPUs (Intel Xeon).", "Our DFT code, r²SCAN single point with band energies, 2 runs (8 atoms, 120 k-points): 19 s (bands at 64 k-points) and 23 s (bands at 118 k-points) on 4 vCPUs (AMD EPYC).", "Our DFT code, HSE06 single point with band energies (8 atoms, 105 k-points, bands at 7 k-points): 1.9 min on 16 vCPUs (AMD EPYC).", "Our DFT code, r²SCAN single point with band energies (8 atoms, 108 k-points, bands at 4 k-points): 11 s on 4 vCPUs (AMD EPYC).", "Our DFT code, r²SCAN DFPT Γ-point phonons, permittivity and Born charges with their ground state (8 atoms, 192 k-points, 1,200-point k-mesh for the density and further k-points of its own for the field's response): 1.8 min on 16 vCPUs (AMD EPYC).", "pydefect, finite-size charge corrections, 8 runs: 2 to 3 s each on 4 vCPUs, summing to 19 s.", "Its runs, timed or not, include those on the perfect crystal, and the semilocal search for the defect's structures."]}}